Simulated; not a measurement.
{"title": "The resistivity that dilute Be adds to Ru", "method": "Plane-wave PAW DFT in our DFT code, at 570 eV with a Fermi–Dirac smearing of 0.1 eV. In a small cell of 72 sites, r²SCAN relaxed each defect from one or more shaken starts with no symmetry, and the lowest end was searched for lower electronic and magnetic states in each functional but LAK, which is run without spin, and only where r²SCAN finds no moment. A moment that gains under 0.01 eV is dropped. That form, and up to two within 0.2 eV of it, were then relaxed with their symmetry held in a large cell of 216 sites at the crystal's own lattice, which chose between them. The resistivity is that of a lone defect in the infinite metal, to all orders in the large cell's self-consistent potential (on 4×4×4 k-points), and is averaged over its equivalent sites and orientations. One at.% is one defect for each 100 of the crystal's atoms. PBEsol, RPBE and LAK take the same structure, scaled to their own volume of the crystal. It's the cold, dilute limit, with no phonons, clusters or Kondo effect, and with no spin–orbit coupling unless that is named.", "our tests": "In our r²SCAN tests on about ten symmetric defects in six good metals, a denser mesh or a smearing of 0.04 eV changed the resistivity by at most 2%, and a cell of half the size by at most 4% (or 5% for one very weak scatterer). On 28 impurities' places, about twice as many fresh starts of the same kinds found nothing lower by more than about 0.01 eV, but other kinds of start often did. The functionals' spread is no bound on the error. Where H, B, C, N, O, F, P, S, Cl or Ar stands for a host atom, it was also searched from farther off that site. That found a lower form or pair at about one site in five, as their records say. Other guests had that search only in a few roomy hosts. About 600 of the searched sites also had a wider search in VASP, which led to a still lower form or pair at about 4% of them, so some of the rest probably have one too.", "lab check": "This method passed its lab check on elemental metals. The main method differed from the measured residual resistivities of 67 solutes and vacancies, in 12 elemental metals, by 30% on average, where our limit for passing is 35%. The 6 vacancies were off by a factor of 1.6 on average (5 too high), and the 12 solutes in cobalt by a factor of 1.6 on average (11 too low). The worst was a magnetic solute, too low by a factor of 4.9 in r²SCAN, but within a quarter in three other functionals. The main method differed from 6 less certain values, among them Ru's only two, by a factor of 2.3 on average. We found no measurement for Rh, Ir or a compound.", "host": {"formula": "Ru", "structure": "hcp", "space group": "P6_3/mmc (194)", "a, b and c in r²SCAN, Å": [2.705, 2.705, 4.264]}, "defects": [{"defect": "Be on the Ru site", "the added resistivity in the dilute limit, in µΩ·cm per at.%, as a mean over directions": {"r²SCAN": 6.78, "PBEsol": 6.85, "RPBE": 6.86, "LAK": 6.82}, "the methods' range, as % of their mean": 1, "that resistivity along each axis, in r²SCAN": {"a": 7.16, "c": 6.03}, "that resistivity from the small cell, in r²SCAN": {"relaxed": 6.81, "with the host's atoms left on their sites": 6.76}, "the relaxed defect, in r²SCAN": {"nearest atoms' distances from it, Å (and those of their sites in the perfect crystal)": ["6 Ru at 2.63 (2.64)", "6 Ru at 2.69 (2.70)"], "largest move of a host atom, Å": 0.02, "swelling of the crystal at a fixed number of sites, Å³, from the stress": -3.0, "Bader charge, e": 1.4}, "search": {"starts": 1}}], "series": ["The resistivity of Be in place of an atom in conductors for wiring", "The resistivity of foreign atoms on the Ru site of Ru"], "structures, in r²SCAN": {"crystal": {"primitive vectors, Å": [[2.7045, 0.0, 0.0], [-1.3523, 2.3422, 0.0], [0.0, 0.0, 4.2635]], "atoms, Å": ["Ru 0 1.5615 1.0659", "Ru 1.3523 0.7807 3.1976"], "supercell, in primitive vectors": [[3, -3, 0], [-3, -6, 0], [0, 0, -4]]}, "Be on the Ru site": {"place in the crystal, Å": [0.0, 1.561, 1.066], "nearest atoms, from there": ["Be 0 0 0", "Ru 0 1.537 -2.132", "Ru 0 1.537 2.132", "Ru 1.331 -0.769 -2.132", "Ru 1.331 -0.769 2.132", "Ru -1.331 -0.769 -2.132", "Ru -1.331 -0.769 2.132", "Ru 2.693 0.007 0", "Ru 1.352 2.328 0", "Ru -1.352 2.328 0", "Ru 1.34 -2.335 0", "Ru -1.34 -2.335 0", "Ru -2.693 0.007 0", "Ru 2.703 1.561 -2.128", "Ru 2.703 1.561 2.128", "Ru 0 -3.121 -2.128", "Ru 0 -3.121 2.128", "Ru -2.703 1.561 -2.128", "Ru -2.703 1.561 2.128", "Ru 0 0 4.25", "Ru 0 0 -4.25"]}}, "run_times": ["r²SCAN relaxation of the perfect crystal in our DFT code (2 atoms): 9 s on 8 vCPUs (AMD EPYC).", "r²SCAN relaxations from several starts, without symmetry, in our DFT code (72 atoms): 2,915 s on 16 vCPUs (Intel Xeon).", "r²SCAN search for lower electronic states in our DFT code (72 atoms): 1,752 s on 16 vCPUs (AMD EPYC 9755).", "PBEsol stresses of the perfect crystal, for its volume, in our DFT code (2 atoms): 14 s on 8 vCPUs (AMD EPYC).", "PBEsol search for lower electronic states in our DFT code (72 atoms): 302 s on 16 vCPUs (Intel Xeon).", "RPBE stresses of the perfect crystal, for its volume, in our DFT code (2 atoms): 15 s on 8 vCPUs (AMD EPYC).", "RPBE search for lower electronic states in our DFT code (72 atoms): 253 s on 16 vCPUs (AMD EPYC).", "r²SCAN relaxation in our DFT code (216 atoms): 744 s on 16 vCPUs (AMD EPYC 9755).", "r²SCAN residual resistivity in our DFT code, in which at least one calculation stopped for want of memory: 1,204 s on 16 vCPUs (Intel Xeon).", "r²SCAN residual resistivity in our DFT code (216 atoms): 35 s on one H100.", "PBEsol residual resistivity in our DFT code (216 atoms): 540 s on 16 vCPUs (AMD EPYC).", "RPBE residual resistivity in our DFT code (216 atoms): 828 s on 16 vCPUs (Intel Xeon 6975P-C).", "LAK stresses of the perfect crystal, for its volume, in our DFT code (2 atoms): 19 s on 8 vCPUs (AMD EPYC).", "LAK residual resistivity in our DFT code, in which at least one calculation stopped for want of memory: 520 s on 16 vCPUs (Intel Xeon 6975P-C).", "LAK residual resistivity in our DFT code (216 atoms): 39 s on one H100.", "r²SCAN residual resistivity in our DFT code, 2 runs (72 atoms): 157 to 178 s each on 16 vCPUs (Intel Xeon 6975P-C).", "r²SCAN single point on the perfect supercell in our DFT code, 2 runs (72 to 216 atoms): 18 to 61 s each on 16 vCPUs (AMD EPYC).", "PBEsol single point on the perfect supercell in our DFT code (216 atoms): 57 s on 16 vCPUs (AMD EPYC).", "RPBE single point on the perfect supercell in our DFT code (216 atoms): 56 s on 16 vCPUs (AMD EPYC).", "r²SCAN stresses of the perfect crystal, for its volume, in our DFT code (2 atoms): 17 s on 8 vCPUs (AMD EPYC)."]}